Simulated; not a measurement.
{"formula": "KSbO3", "space_group": "Pn-3", "property": "Mössbauer parameters", "of": {"nucleus": "121Sb"}, "method": {"name": "r²SCAN", "program": "dft", "known_error": "In our tests its isomer shifts missed 16 measured ones by 0.5 mm/s on average, and its quadrupole couplings missed 83 measured ones of various elements, three of them Sb's, by 10% in the median."}, "notes": ["The parameters are for atoms at rest. Velocities are for the γ ray of 37.13 keV. The coupling is eQVzz, for the ground level's tabulated quadrupole moment Q of −543 mb (Stone, IAEA, INDC(NDS)-0833, 2021).", "The isomer shift is against InSb, from the density at the nucleus by a straight line that is fitted to the measured shifts of 16 sites. In our tests that line put InSb itself at +0.47 mm/s, and not at zero. How well it ranks similar crystals hasn't been tested.", "Spin–orbit coupling is left out, which can move the gradients at and beside Sb. In our tests it moved some heavy elements' by next to nothing, and Bi's in Bi₂Se₃ by over half.", "The remaining notes are on the crystal's structure and ground state.", "The gap in r²SCAN is typically 20 to 30% too narrow, by our tests."], "values": {"sites": {"Sb": {"isomer_shift_mm_per_s": 8.08, "quadrupole_coupling_mm_per_s": -2.44, "Vzz_1e21_V_per_m2": 5.57, "asymmetry": 0.74, "Vzz_axis": "along ⟨100⟩ (towards a neighbouring O)"}}}, "structure": {"origin_choice": 2, "cell": {"a": 9.619}, "sites": [["K", "4b", 0, 0, 0], ["K", "8e", 0.4036, 0.4036, 0.4036], ["Sb", "12g", 0.0924, 0.75, 0.25], ["O", "12f", 0.6121, 0.25, 0.25], ["O", "24h", 0.0405, 0.0944, 0.7468]], "relaxed_in": "r²SCAN", "starting_structure": "a measured one from the Crystallography Open Database"}, "ground_state": {"method": "r²SCAN", "program": "dft", "energy_above_hull_meV_per_atom": 0, "magnetic_order": "none"}, "notes_on_the_results": {"notes": ["By Löwdin's projections, Sb's valence shell holds 0.99 s and 1.78 p electrons, of which the p orbital along the axis of Vzz holds 0.60 electrons, and the two across it 0.59 each on average. These counts move charge from anions to cations, so they compare only between sites with like neighbours, and to about 0.03 electron. In our tests an imbalance of under 0.2 electron followed the gradient poorly. In a few test crystals an s electron was worth about −19 mm/s of shift, and a p electron +1."]}, "run_times": {"this_property": ["r²SCAN single point with electric field gradients (60 atoms, 54 k-points): 15 s on 16 vCPUs (Intel Xeon).", "r²SCAN single point (60 atoms, 54 k-points): 19 s on 16 vCPUs (AMD EPYC).", "Together these used 9.1 vCPU-minutes."]}}